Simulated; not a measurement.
{"formula": "YIn(BO3)2", "space_group": "R-3", "property": "lattice thermal conductivity", "of": {"temperature_K": 600}, "method": {"name": "the phonons' Boltzmann equation with three-phonon, four-phonon and isotope scattering, and wave-like tunnelling between branches, on forces from r²SCAN", "program": "The DFT code, phono3py 4.13 and FourPhonon 1.3, with our own scripts for the force constants", "known_error": "In our test of r²SCAN near 300 K on 44 crystals that are bonded in three dimensions, it lay typically 13% above single crystals' measured values and 50% above polycrystals', and one in ten was off by a factor of 2."}, "notes": ["The crystal is taken as perfectly ordered, and any mixing of its elements on one kind of site, as in a solid solution, would usually lower the conductivity, and greatly if their masses differ widely.", "The conductivity is a mean over directions, for the perfect lattice as it is at 0 K, whether or not that survives to this temperature.", "The force constants were fitted to the forces in 142 randomly displaced supercells, with Born charges found by perturbation theory with r²SCAN.", "The strongest bonds set the cubic forces' share, which says little of a loosely held atom.", "The carriers' medians are weighted by the heat that each mode carries, and that of the free path needn't be the product of the other two. These medians follow whichever modes still carry the heat, so more scattering can raise them.", "Branches are counted from the lowest at each wavevector.", "The phonons' mesh has 1,089 wavevectors, and a listed mode's share of the heat is that of all its equivalent wavevectors together. The modes nearest Γ also stand for the longer waves that the mesh misses, so their shares, and those of the lowest frequencies, depend on the mesh.", "Tunnelling between branches is in the conductivity, and is left out of the shares of the heat and of the medians.", "Wavevectors q are in the reciprocal axes of the conventional cell.", "The remaining notes are on the crystal's structure and ground state.", "The gap in r²SCAN is typically 20 to 30% too narrow, by our tests."], "structure": {"cell": {"a": 4.903, "c": 16.107}, "sites": [["Y", "3a", 0, 0, 0], ["In", "3b", 0, 0, 0.5], ["B", "6c", 0, 0, 0.245], ["O", "18f", 0.0096, 0.2855, 0.2469]], "relaxed_in": "r²SCAN", "starting_structure": "a calculated one, made by putting other elements into a structure from the Materials Project or the Crystallography Open Database and relaxing it with the learned potential PET-OMat"}, "values": {"conductivity_W_per_m_K": 5.1, "conductivity_by_axis_W_per_m_K": {"a": 5.4, "b": 5.4, "c": 4.6}, "isotopically_pure_conductivity_W_per_m_K": 5.2, "conductivity_in_100_nm_grains_W_per_m_K": 4.0, "conductivity_by_axis_within_one_100_nm_grain_W_per_m_K": {"a": 4.3, "b": 4.3, "c": 3.3}, "frequency_below_which_heat_is_carried_in_100_nm_grains_cm-1": {"50%": 96, "90%": 207}, "percent_of_heat_by_the_lowest_three_branches_in_100_nm_grains": 69, "lattice_thermal_diffusivity_mm2_per_s": 1.6, "isochoric_heat_capacity_MJ_per_m3_K": 3.16, "heat_carriers": {"median_free_path_nm": 19, "median_speed_km_per_s": 3.4, "median_lifetime_ps": 4.4, "percent_of_heat_capacity_that_carries_half_the_heat": 0.93}, "frequency_below_which_heat_is_carried_cm-1": {"50%": 80, "90%": 193}, "percent_of_heat_by_frequency_cm-1": {"0 to 50": 24, "50 to 100": 39, "100 to 150": 19, "150 to 200": 10, "200 to 250": 3, "250 to 300": 1, "over 300": 4}, "percent_of_heat_by_branch": {"1": 23, "2": 28, "3": 25, "4": 6, "5": 4, "6": 2, "7 to 30": 12}, "modes_that_carry_the_most_heat": [{"branch": 3, "at": "q = (1/11, 0, 0)", "equivalent_wavevectors": 6, "frequency_cm-1": 56, "speed_km_per_s": 7.7, "lifetime_ps": 11, "percent_of_heat": 5.0}, {"branch": 3, "at": "q = (0, 0, 1/3)", "equivalent_wavevectors": 2, "frequency_cm-1": 42, "speed_km_per_s": 6.0, "lifetime_ps": 46, "percent_of_heat": 4.6}, {"branch": 2, "at": "q = (1/11, 0, 0)", "equivalent_wavevectors": 6, "frequency_cm-1": 31, "speed_km_per_s": 4.6, "lifetime_ps": 27, "percent_of_heat": 4.5}, {"branch": 2, "at": "q = (1/11, 0, 1/3)", "equivalent_wavevectors": 6, "frequency_cm-1": 34, "speed_km_per_s": 3.4, "lifetime_ps": 34, "percent_of_heat": 2.7}, {"branch": 1, "at": "q = (0, 1/11, 1/3)", "equivalent_wavevectors": 6, "frequency_cm-1": 35, "speed_km_per_s": 3.7, "lifetime_ps": 29, "percent_of_heat": 2.7}, {"branch": 3, "at": "q = (0, 1/11, 1/3)", "equivalent_wavevectors": 6, "frequency_cm-1": 66, "speed_km_per_s": 6.5, "lifetime_ps": 8.4, "percent_of_heat": 2.4}, {"branch": 1, "at": "q = (1/11, 0, 0)", "equivalent_wavevectors": 6, "frequency_cm-1": 25, "speed_km_per_s": 3.9, "lifetime_ps": 19, "percent_of_heat": 2.2}, {"branch": 3, "at": "q = (1/11, 0, 1/3)", "equivalent_wavevectors": 6, "frequency_cm-1": 74, "speed_km_per_s": 7.1, "lifetime_ps": 5.5, "percent_of_heat": 1.9}], "heat_capacity_weighted_anharmonic_linewidth_percent_of_frequency": 3.1, "cubic_forces_at_classical_thermal_displacements_percent_of_harmonic": 20, "four_phonon_percent_of_heat_carrying_phonons_scattering": 9, "tunnelling_percent_of_conductivity": 9}, "ground_state": {"method": "r²SCAN", "program": "dft", "energy_above_hull_meV_per_atom": 15, "magnetic_order": "none"}, "notes_on_the_results": {"notes": ["The conductivity would be 10% higher without four-phonon scattering, and unchanged in the relaxation-time approximation.", "Our own correction for the longest sound waves, which phono3py's mesh samples poorly, gives 12% of the conductivity.", "The grains' walls are taken to scatter every phonon. The conductivity in grains includes 0.46 W/(m K) of tunnelling, which was calculated again with the walls' scattering added to the modes' widths. The values by axis within one grain include tunnelling.", "Tunnelling isn't calculated again for the mean values without four-phonon scattering and with one isotope of each element, but is held at 0.46 W/(m K).", "By the fitted force constants, the lowest optical mode at Γ is 133 cm⁻¹, with 43% of its kinetic energy on O, 38% on Y and 17% on In; and the lowest mode of the waves that double the cell, at q = (0, 1/2, 1), is 63 cm⁻¹, with 42% of its kinetic energy on In, 40% on Y and 17% on O. A mode can be low because its atoms are heavy, so these shares needn't show which atom is held most loosely.", "A separate calculation of its harmonic spectrum, by frozen waves, found no imaginary mode at its own wavevectors."]}, "run_times": {"this_property": ["Drawing of randomly displaced supercells: 2 s on 4 vCPUs (AMD EPYC).", "r²SCAN single point, 142 runs: from 5 s (30 atoms, 2×2×2 k-mesh) to 18 s (50 atoms, 2×2×2 k-mesh) on 4 vCPUs (AMD EPYC), summing to 23 min.", "r²SCAN single point, 4 runs (50 atoms, 12 k-points): 6 to 9 s each on 16 vCPUs (AMD EPYC), summing to 30 s.", "r²SCAN DFPT permittivity and Born charges with their ground state (10 atoms, 98 k-points, further k-points of its own for the field's response): 8 s on 16 vCPUs (AMD EPYC).", "phono3py and FourPhonon, phonon Boltzmann transport with three-phonon scattering and randomly sampled four-phonon processes, after a fit of force constants to given forces (10 atoms, 1,089 three-phonon q-points): 4.5 min on 16 vCPUs (AMD EPYC).", "Together these used 2.9 vCPU-hours."]}}